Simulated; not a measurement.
{"formula": "AgGaAl4S8", "space_group": "P-42m", "property": "Seebeck coefficient against doping and temperature", "of": {"carriers": "holes"}, "method": {"name": "Boltzmann equation at a constant relaxation time, on HSE06's bands with spin–orbit coupling, as our own script fitted them to its levels and r²SCAN's", "program": "The DFT code and BoltzTraP2 26.3.1", "known_error": "In our only tests with gaps over 1 eV in r²SCAN, on three oxides and TiCoSb, whose gaps reach 2.2 eV, it fell short of all 14 measured coefficients, typically by a third. Our checks add no k-points between the lines that a note describes, so a value can occasionally be off by several times what they show, above all where many bands cross near an edge, as in a supercell."}, "notes": ["Each mass is that of one parabolic band with as many holes and the same conductivity or Seebeck coefficient.", "While one sign of carrier conducts, the coefficient depends on how the relaxation time changes with energy, and not on its length. The second set of values has scattering in proportion to the density of states, which in doped crystals missed measurements by more, nearly always falling short, and sometimes had the wrong sign.", "The highest power factor is sought among the dopings of 10¹⁷ to 10²¹ per cm³ that give the coefficient the carriers' own sign, and leave the Fermi level within 0.5 eV of the gap.", "Doping only moves the Fermi level in the static crystal's bands, which is crude at 10²¹ per cm³. Phonon drag and polarons are left out, and whether the crystal can be so doped or so heated isn't calculated.", "The remaining notes are on the crystal's structure and ground state.", "r²SCAN puts Cu's and Ag's filled d levels too high, so such a compound's gap is typically 0.6 to 1.1 eV too narrow, and can close."], "caution": "Some of these results are doubtful; see the notes after them.", "structure": {"cell": {"a": 5.198, "c": 11.251}, "sites": [["Ag", "1a", 0, 0, 0], ["Ga", "1b", 0.5, 0.5, 0.5], ["Al", "4m", 0, 0.5, 0.2605], ["S", "4n", 0.2408, 0.2408, 0.3871], ["S", "4n", 0.2595, 0.2595, 0.8501]], "relaxed_in": "r²SCAN", "starting_structure": "a calculated one, made by putting other elements into a structure from the Materials Project or the Crystallography Open Database and relaxing it with the learned potential PET-OMat"}, "values": {"net_doping_per_cm3": [1e+18, 1e+19, 1e+20, 1e+21], "seebeck_coefficient_microvolt_per_K": {"300 K": [650, 452, 254, 71], "600 K": [712, 513, 315, 122], "900 K": [746, 548, 349, 153]}, "seebeck_coefficient_with_scattering_by_density_of_states_microvolt_per_K": {"300 K": [633, 436, 241, 59], "600 K": [693, 495, 297, 100], "900 K": [726, 528, 329, 133]}, "seebeck_coefficient_by_axis_microvolt_per_K": {"a": {"300 K": [650, 452, 254, 71], "600 K": [712, 513, 315, 122], "900 K": [746, 548, 349, 153]}, "c": {"300 K": [null, null, null, null], "600 K": [null, null, null, null], "900 K": [null, null, null, null]}}, "conductivity_over_relaxation_time_1e18_per_ohm_m_s": {"300 K": [0.021, 0.21, 2.1, 21], "600 K": [0.021, 0.21, 2.1, 20], "900 K": [0.02, 0.2, 2.0, 19]}, "conductivity_over_relaxation_time_by_axis_1e18_per_ohm_m_s": {"a": {"300 K": [0.031, 0.31, 3.1, 32], "600 K": [0.031, 0.31, 3.1, 30], "900 K": [0.03, 0.3, 3.0, 28]}, "c": {"300 K": [null, null, null, null], "600 K": [null, null, null, null], "900 K": [null, null, null, null]}}, "fermi_level_below_the_valence_band_top_eV": {"300 K": [-0.13, -0.07, -0.01, 0.11], "600 K": [-0.31, -0.19, -0.07, 0.1], "900 K": [-0.51, -0.33, -0.15, 0.07]}, "conductivity_mass_in_electron_masses": {"300 K": [1.4, 1.4, 1.3, 1.3], "600 K": [1.4, 1.4, 1.4, 1.4], "900 K": [1.4, 1.4, 1.4, 1.5]}, "seebeck_mass_in_electron_masses": {"300 K": [3.4, 3.4, 3.3, 2.4], "600 K": [2.7, 2.7, 2.7, 2.3], "900 K": [2.4, 2.4, 2.3, 2.1]}, "highest_power_factor_over_relaxation_time_1e10_W_per_m_K2_s": {"300 K": 17, "600 K": 33, "900 K": 45}, "doping_at_that_power_factor_per_cm3": {"300 K": 3e+20, "600 K": 6e+20, "900 K": 8e+20}, "seebeck_coefficient_at_that_power_factor_microvolt_per_K": {"300 K": 163, "600 K": 168, "900 K": 175}, "gap_of_these_bands_eV": 3.0}, "ground_state": {"method": "r²SCAN", "program": "dft", "energy_above_hull_meV_per_atom": 16, "magnetic_order": "none"}, "notes_on_the_results": {"notes": ["The bands are r²SCAN's, corrected by a fit to HSE06's own levels at 55 k-points. Near the edges the fit misses a point that is left out of it by about 6 meV, on average.", "The bands have a gap of 3.00 eV, against a gap of 2.30 eV in r²SCAN with spin–orbit coupling.", "Within 0.3 eV of their top, the valence bands have maxima at M (one valley), at M (one valley, 0.02 eV lower) and at Γ (one valley, 0.30 eV lower). Valleys with a barrier of under 15 meV between them count as one. Where two bands cross, the interpolation can make the crossing look like a valley.", "The sums count the calculated bands' states within 1.2 eV of the band edges, with BoltzTraP2's limit on the Fermi function's argument (fd._FD_XMAX) set to 60. For the second set, our script finds the mean squared velocity at each energy in bins of 0.005 meV, on up to eight randomly shifted k-meshes.", "BoltzTraP2 interpolated the bands from 612 k-points that symmetry leaves distinct, and misses further points near the edges by about 1 meV. The crystal's lattice planes lie up to 11.3 Å apart, so each k-point near a band edge was put on a line of 16 across the zone, at right angles to those planes. As a check, the sums were repeated with lines of half as many, and with a Fourier series that is smoother from one line to the next, each time with other random shifts. That changes the given tables of Seebeck coefficients and conductivities by 4% or less, with a coefficient's size taken as at least 86 μV/K and at most 500. Any that it changes by over 5%, or doesn't give, is null, as is an axis's coefficient wherever its conductivity is. So is any mass or power factor that rests on one, or itself changes by over 10%, or whose best doping isn't settled. The values along an axis are null wherever it conducts under 2% as well as the best, since the fit's errors of a few meV can exceed the bands' own dispersion along it.", "The values without an axis are for grains of all orientations side by side. It can conduct under 5% as well along c as it does at best, so the coefficient there is of little use."]}, "run_times": {"this_property": ["r²SCAN+SOC single point with band energies, 6 runs (14 atoms, 32 k-points): from 6 s (bands at 6 k-points) to 1.9 min (bands at 97 k-points) on 16 vCPUs, summing to 4.3 min.", "Gaussian-process model of a hybrid's correction to the bands, 4 runs: 2 to 3 s each on 4 vCPUs (AMD EPYC), summing to 9 s.", "HSE06+SOC single point with band energies, 3 runs (14 atoms, 16 k-points, light settings): from 2.7 min (bands at 15 k-points) to 6.5 min (bands at 19 k-points) on 16 vCPUs (Intel Xeon), summing to 12 min.", "r²SCAN+SOC single point with band energies, 3 runs (14 atoms, 32 k-points): from 2.3 min to 3.4 min (both of those: bands at 130 k-points) on 16 vCPUs (Intel Xeon), summing to 8.9 min.", "BoltzTraP2, band interpolation and Boltzmann transport, 3 runs (14 atoms, 20 bands): from 20 s (323 irreducible k-points) to 22 s (612 irreducible k-points) on 4 vCPUs (Intel Xeon), summing to 62 s.", "BoltzTraP2, band interpolation and search for valleys (14 atoms, 20 bands, 229 irreducible k-points): 3 s on 4 vCPUs (Intel Xeon).", "Together these used 6.8 vCPU-hours."]}}